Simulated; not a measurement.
{"formula": "FeSe2", "space_group": "Pnnm", "property": "sound speeds, the Debye temperature, and rough estimates of the thermal conductivity", "method": {"name": "Christoffel's equation for sound, starting from the crystal as relaxed in r²SCAN", "program": "dft", "run_in": "r²SCAN", "by_quantity": ["Debye temperature, longitudinal speed of sound, transverse speed of sound: r²SCAN, from the elastic constants"], "in_general": "The elastic constants, from strained cells in the ground state's own method, give the speeds and the Debye temperature. Cahill's model gives the conductivity of a glass, and Slack's formula a rough one for the crystal, with no scattering calculated and the anharmonicity guessed from Poisson's ratio. In our test on 51 measured crystals, with r²SCAN's elastic constants, Slack's was typically off by a factor of 2.6, either way. The ground state's own program gives the stresses. Our own scripts fit the elastic constants to them, and apply the published formulas."}, "values": {"longitudinal_sound_speed_of_a_polycrystal_in_km/s": 6.02, "shear_sound_speed_of_a_polycrystal_in_km/s": 3.76, "Debye_mean_of_the_sound_speeds_in_km/s": 4.13, "highest_sound_speed_in_any_direction_in_km/s": 6.56, "lowest_sound_speed_in_any_direction_in_km/s": 3.31, "acoustic_impedance_of_a_polycrystal_in_MRayl": 43.3, "Debye_temperature_from_the_elastic_constants_in_K": 483, "least_lattice_thermal_conductivity_at_300_K_by_Cahill's_model_in_W/(m_K)": 1.01, "lattice_thermal_conductivity_at_300_K_by_Slack's_formula_in_W/(m_K)": 46.9}, "structure": {"cell": {"a": 4.783, "b": 5.759, "c": 3.583}, "sites": [["Fe", "2a", 0, 0, 0], ["Se", "4g", 0.2134, 0.3697, 0]], "relaxed_in": "r²SCAN", "starting_structure": "a measured one from the Crystallography Open Database"}, "notes_on_the_results": {"notes": ["Sound, from the elastic constants by the DFT code's r²SCAN: in a polycrystal 6.02 km/s lengthwise and 3.76 in shear, from a bulk modulus of 125 GPa, a shear modulus of 102 GPa and a density of 7.19 g/cm³. Its acoustic impedance is 43.3 MRayl.", "The three waves' speeds in km/s are 5.87, 4.03 and 3.91 along a; 6.56, 4.03 and 3.31 along b; 5.85, 3.91 and 3.31 along c. Over all directions they range from 3.31 to 6.56.", "Debye temperature: 483 K, from a mean speed of 4.13 km/s, which is over the single crystal's directions and weights the slowest waves most.", "Cahill's model gives 1.01 W/(m K) at 300 K for the conductivity that its lattice would have as a glass, which is roughly the least that it could have.", "Slack's formula gives 47 W/(m K) at 300 K, for 6 atoms in the primitive cell and a Grüneisen parameter of 1.21, which is only guessed from Poisson's ratio, 0.18. No scattering of phonons was calculated."]}, "run_times": {"this_calculation": ["r²SCAN relaxation in a fixed cell for the elastic constants, 6 runs (6 atoms, 480 k-points, 3 steps): 12 to 20 s each on 16 vCPUs, summing to 85 s."]}}